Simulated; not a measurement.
{"material": "amorphous SiO₂/largely crystalline HfO₂ with an oxide layer of 50% B and 50% Pa, at 3.6×10¹⁴ cations/cm²", "family": "thinner and thicker dipole layers between amorphous silica and largely crystalline hafnia", "design": {"dopant": "Pa", "codopant": "B", "share": 50, "cations": 4}, "added_cations_1e14_per_cm2": {"B": 1.81, "Pa": 1.81}, "method": "Learned potentials made this structure. NEP89 quenched the two films, and PET-MAD relaxed them, and then, with every mass set to 25 u, melted the middle of the stack at 5000 K, held it at 3200 K for 4.5 ps, cooled it to 1400 K in 9 ps and then to 100 K, and relaxed it. r²SCAN at 500 eV (PAW, Γ point, dipole correction) then relaxed it for up to 12 steps, towards 0.12 eV/Å. Atoms tagged 0 stayed where the potentials put them, and those tagged 2 moved as one body. The undoped stacks' and crystalline oxides' values were calculated beforehand in the DFT code, with the same PAW files. A threshold shift is the vacuum step of a blank, which is the same stack with a layer of HfO₂, less this stack's. The blank's layer has as many cations as this one. What HSE06 adds to the blank is taken from a blank with eight. No cell was tested for whether bonds still join the silica to the hafnia.", "check_against_measurements": "At this dose the method failed its check. With La, Al and Y, mean shifts from the blank were 0.165 V off, where predicting no shift gives 0.166, though the three came out in the measured order. From the stack with no layer, which wasn't the check's zero, they were 0.05 V off. The measured values were interpolated or scaled from other doses, and the other elements and quantities are unchecked at this one. No measured shift was compared for B. No measured shift was compared for Pa.", "limits": "There is no silicon channel, gate metal or fixed charge, and the layer was put at the interface by hand. The potentials have no explicit long-range electrostatics. PET-MAD's energies favour large dipoles more than r²SCAN's do, so it probably exaggerates differences between layers. The slab's free faces can set its gap. The melt's height is fixed by an assumed volume for each oxide, which the added thickness mostly repeats.", "note": "This is one small glass. Its step scatters from glass to glass by 0.6 to 1.2 V, depending on the layer, so only the mean of many is a prediction. A state's shares are as the DFT code divides it among the atoms, and another division would give other shares.", "zero_of_the_shifts": "The blank only adds HfO₂ to HfO₂, which should shift nothing, yet its vacuum step lies 0.21 ± 0.05 V from that of the stack with no layer, for an unknown cause. So the zero of these shifts is unsure by about that much, and those from the blank were mostly more negative than the measured ones.", "threshold_shift_of_all_cells_V": {"mean": -0.231, "standard_error": 0.065, "cells": 126, "mean_from_the_stack_with_no_layer": -0.014}, "r2SCAN": {"vacuum_step_hafnia_less_silica_eV": -1.04, "slab_gap_eV": 2.189, "highest_filled_state_shares": {"O": 0.93, "Si": 0.01, "Hf": 0.03, "Pa": 0.02, "B": 0.02}, "lowest_empty_state_shares": {"O": 0.1, "Si": 0.0, "Hf": 0.0, "Pa": 0.89, "B": 0.0}, "threshold_shift_V": -1.207, "largest_force_left_eV_per_angstrom": 0.08, "dopants": {"B": {"effective_coordination_number": 2.96, "oxygen_bond_angstrom": 1.375, "share_of_its_oxygens_on_Si": 0.5, "share_of_its_oxygens_on_Hf": 0.33}, "Pa": {"effective_coordination_number": 4.52, "oxygen_bond_angstrom": 2.131, "share_of_its_oxygens_on_Si": 0.6, "share_of_its_oxygens_on_Hf": 0.5}}, "Si_O_Si_bridges": 40, "oxygens_on_one_Si": 18, "O_O_bonds": 0}, "structure_from_the_learned_potentials": {"cell_angstrom": [10.5, 10.5, 28.0], "elements": "O O O O Si Si O Si Si Si Si O O Si O O O O Si O O O Si O O O Si Si O Si Si Si Si O O O O Si O O O Si O Si O O O O Si O O O O O O Si Si O Si O O O O O Si O O O O Si O O Hf O O O O O O O O O O O O O O Hf O Hf O Hf O O Hf O O O O O Hf Hf O Hf O O O O O Hf O Hf Hf Hf O Hf O Hf O Hf O O O O O O Hf Hf Hf O Hf O O O Hf Hf Hf O O O O Hf Hf O O O O Pa O Pa B O O B O O", "tags": "111001101011111101001001001001000101011101111011100000110100111010100101112111121122211222112212121121212222222112221212121211122212112121121112111111111111", "positions_angstrom": [[1.566, 2.946, 10.311], [3.262, 2.37, 18.994], [1.534, 4.582, 13.549], [1.158, 9.436, 7.428], [10.282, 9.322, 8.234], [7.518, 8.365, 12.169], [4.446, 0.38, 14.226], [3.871, 9.848, 6.742], [1.303, 3.043, 13.993], [7.702, 5.45, 6.693], [3.93, 0.142, 9.646], [4.729, 7.33, 11.257], [1.601, 5.516, 11.23], [7.128, 5.872, 13.436], [6.624, 4.993, 12.162], [10.354, 2.891, 14.637], [6.388, 6.367, 6.494], [0.641, 9.566, 12.282], [8.786, 3.986, 9.087], [4.925, 8.612, 6.572], [10.233, 4.594, 9.472], [4.45, 1.598, 9.064], [5.206, 7.167, 7.255], [8.628, 9.502, 12.167], [5.641, 7.363, 8.82], [8.546, 9.056, 5.654], [4.743, 7.624, 12.886], [4.771, 2.083, 7.55], [7.656, 3.997, 5.959], [1.263, 4.52, 10.018], [1.164, 9.407, 5.816], [3.706, 4.853, 8.15], [9.131, 0.048, 6.057], [4.811, 4.655, 9.366], [3.899, 6.18, 7.215], [8.146, 3.417, 10.477], [9.299, 10.493, 7.687], [7.141, 9.257, 17.983], [5.716, 6.606, 13.953], [3.233, 4.118, 16.984], [9.624, 7.906, 7.773], [9.917, 10.056, 11.355], [3.54, 6.237, 13.08], [7.333, 1.892, 17.522], [5.111, 9.707, 10.209], [0.422, 7.996, 5.408], [2.77, 0.582, 10.7], [6.685, 0.28, 17.498], [5.646, 8.158, 10.209], [3.931, 3.467, 7.318], [6.352, 2.299, 7.418], [4.395, 0.877, 6.507], [0.125, 0.099, 5.35], [2.744, 9.601, 5.557], [2.35, 2.539, 15.143], [2.382, 2.034, 11.369], [9.46, 7.758, 6.138], [8.33, 5.906, 18.901], [7.792, 2.586, 6.764], [8.871, 6.288, 5.918], [8.114, 7.033, 12.903], [6.605, 1.744, 11.323], [9.434, 1.147, 11.215], [8.246, 1.367, 5.775], [8.179, 2.12, 11.621], [8.867, 2.793, 7.976], [1.543, 2.005, 12.741], [2.251, 5.004, 8.849], [7.91, 5.144, 8.299], [1.944, 5.963, 12.773], [3.472, 9.816, 8.33], [10.287, 9.507, 9.847], [1.936, 2.444, 17.306], [0.707, 9.052, 14.601], [1.49, 9.391, 22.647], [3.194, 9.513, 15.725], [6.1, 8.718, 12.831], [7.752, 5.052, 14.655], [5.719, 5.822, 18.839], [6.733, 5.892, 22.65], [3.339, 9.555, 19.004], [6.803, 2.246, 15.896], [1.805, 7.64, 20.83], [9.548, 9.395, 22.597], [9.544, 5.9, 22.604], [3.848, 1.259, 16.888], [8.301, 2.274, 18.957], [5.585, 0.643, 22.218], [4.335, 4.15, 20.637], [8.177, 5.896, 21.128], [5.121, 7.01, 16.646], [4.219, 7.569, 18.46], [4.335, 0.643, 20.632], [7.061, 4.145, 20.834], [4.317, 5.656, 15.256], [7.06, 0.644, 20.833], [3.74, 8.67, 13.612], [4.291, 5.903, 22.595], [5.583, 4.51, 16.586], [3.152, 5.768, 18.946], [5.589, 4.144, 22.221], [4.641, 0.522, 18.584], [7.059, 7.644, 20.836], [8.491, 3.18, 15.086], [1.808, 0.643, 20.83], [9.587, 0.644, 20.643], [9.547, 2.394, 22.598], [6.734, 9.394, 22.65], [1.806, 4.146, 20.824], [2.923, 9.392, 21.114], [4.292, 9.395, 22.587], [9.977, 0.716, 18.414], [1.382, 9.095, 16.468], [0.342, 0.642, 22.225], [9.586, 4.146, 20.645], [5.585, 7.644, 22.222], [3.796, 2.779, 11.701], [0.343, 4.143, 22.225], [8.299, 4.199, 17.014], [0.34, 7.641, 22.228], [7.744, 7.935, 17.223], [1.489, 5.889, 22.648], [8.371, 9.536, 18.999], [1.49, 2.396, 22.641], [5.891, 2.431, 18.332], [0.467, 2.404, 18.835], [9.7, 7.541, 18.431], [2.926, 5.894, 21.116], [8.175, 9.394, 21.126], [4.292, 2.395, 22.586], [9.721, 4.129, 18.5], [6.734, 2.394, 22.645], [8.156, 2.63, 13.144], [0.317, 5.859, 18.868], [8.177, 2.394, 21.124], [1.72, 5.841, 17.285], [2.924, 2.396, 21.112], [1.042, 0.658, 16.978], [0.641, 4.072, 17.021], [9.588, 7.641, 20.644], [0.165, 7.237, 16.725], [4.602, 4.112, 18.492], [6.936, 5.876, 17.288], [4.334, 7.642, 20.634], [8.868, 1.474, 16.829], [5.71, 9.017, 18.664], [4.742, 3.918, 14.085], [5.573, 3.611, 11.044], [2.481, 7.743, 17.559], [4.628, 2.252, 15.182], [3.8, 9.694, 14.538], [1.085, 7.311, 13.004], [2.501, 6.167, 15.49], [0.82, 8.636, 13.329], [0.225, 9.291, 18.313], [7.214, 8.092, 10.593]]}, "structure_after_r2SCAN": {"cell_angstrom": [10.5, 10.5, 28.0], "elements": "O O O O Si Si O Si Si Si Si O O Si O O O O Si O O O Si O O O Si Si O Si Si Si Si O O O O Si O O O Si O Si O O O O Si O O O O O O Si Si O Si O O O O O Si O O O O Si O O Hf O O O O O O O O O O O O O O Hf O Hf O Hf O O Hf O O O O O Hf Hf O Hf O O O O O Hf O Hf Hf Hf O Hf O Hf O Hf O O O O O O Hf Hf Hf O Hf O O O Hf Hf Hf O O O O Hf Hf O O O O Pa O Pa B O O B O O", "tags": "111001101011111101001001001001000101011101111011100000110100111010100101112111121122211222112212121121212222222112221212121211122212112121121112111111111111", "positions_angstrom": [[1.48, 2.867, 10.189], [3.333, 2.04, 18.9], [1.511, 4.431, 13.548], [1.158, 9.436, 7.428], [10.282, 9.322, 8.234], [7.501, 8.398, 12.162], [4.446, 0.282, 14.232], [3.871, 9.848, 6.742], [1.299, 2.874, 13.964], [7.702, 5.45, 6.693], [3.933, 0.14, 9.631], [4.701, 7.322, 11.211], [1.6, 5.374, 11.244], [7.17, 5.898, 13.34], [6.688, 5.051, 12.04], [10.341, 2.715, 14.625], [6.388, 6.367, 6.494], [0.59, 9.428, 12.276], [8.786, 3.986, 9.087], [4.925, 8.612, 6.572], [10.218, 4.614, 9.468], [4.45, 1.598, 9.064], [5.206, 7.167, 7.255], [8.573, 9.566, 12.174], [5.641, 7.363, 8.82], [8.546, 9.056, 5.654], [4.723, 7.57, 12.833], [4.771, 2.083, 7.55], [7.656, 3.997, 5.959], [1.247, 4.469, 9.977], [1.164, 9.407, 5.816], [3.706, 4.853, 8.15], [9.131, 0.048, 6.057], [4.786, 4.609, 9.412], [3.899, 6.18, 7.215], [8.123, 3.394, 10.436], [9.299, 10.493, 7.687], [7.192, 8.935, 17.862], [5.722, 6.544, 13.858], [3.463, 3.668, 16.814], [9.624, 7.906, 7.773], [9.9, 10.016, 11.355], [3.562, 6.091, 13.026], [7.445, 1.469, 17.406], [5.117, 9.72, 10.209], [0.422, 7.996, 5.408], [2.736, 0.537, 10.657], [6.644, -0.076, 17.356], [5.639, 8.17, 10.194], [3.931, 3.467, 7.318], [6.352, 2.299, 7.418], [4.395, 0.877, 6.507], [0.125, 0.099, 5.35], [2.744, 9.601, 5.557], [2.388, 2.305, 15.032], [2.292, 1.986, 11.273], [9.46, 7.758, 6.138], [8.39, 5.597, 18.817], [7.792, 2.586, 6.764], [8.871, 6.288, 5.918], [8.152, 7.078, 12.877], [6.564, 1.748, 11.26], [9.428, 1.115, 11.161], [8.246, 1.367, 5.775], [8.164, 2.088, 11.509], [8.867, 2.793, 7.976], [1.451, 1.915, 12.636], [2.251, 5.004, 8.849], [7.91, 5.144, 8.299], [1.947, 5.817, 12.78], [3.472, 9.816, 8.33], [10.276, 9.483, 9.849], [1.998, 2.122, 17.222], [0.755, 8.9, 14.591], [1.532, 9.063, 22.542], [3.299, 9.25, 15.687], [6.073, 8.681, 12.827], [7.751, 5.06, 14.57], [5.801, 5.487, 18.722], [6.774, 5.565, 22.545], [3.391, 9.234, 18.89], [7.057, 1.982, 15.803], [1.846, 7.313, 20.725], [9.589, 9.068, 22.492], [9.586, 5.572, 22.499], [3.882, 0.949, 16.778], [8.339, 2.056, 18.806], [5.627, 0.315, 22.113], [4.376, 3.822, 20.532], [8.218, 5.568, 21.023], [5.216, 6.702, 16.549], [4.316, 7.226, 18.37], [4.376, 0.315, 20.527], [7.102, 3.817, 20.729], [4.453, 5.413, 15.123], [7.101, 0.316, 20.729], [3.687, 8.617, 13.485], [4.332, 5.575, 22.49], [5.745, 4.214, 16.415], [3.225, 5.401, 18.799], [5.63, 3.817, 22.116], [4.669, 0.185, 18.475], [7.1, 7.317, 20.731], [8.479, 3.173, 14.916], [1.85, 0.315, 20.725], [9.629, 0.317, 20.539], [9.588, 2.066, 22.494], [6.775, 9.067, 22.545], [1.847, 3.819, 20.719], [2.964, 9.064, 21.009], [4.333, 9.068, 22.482], [10.089, 0.335, 18.396], [1.487, 8.823, 16.432], [0.384, 0.315, 22.12], [9.628, 3.819, 20.54], [5.626, 7.316, 22.117], [3.676, 2.797, 11.57], [0.384, 3.816, 22.12], [8.528, 4.052, 16.828], [0.382, 7.314, 22.123], [7.817, 7.626, 17.099], [1.531, 5.562, 22.543], [8.415, 9.211, 18.892], [1.531, 2.069, 22.536], [5.944, 2.088, 18.127], [0.52, 2.101, 18.734], [9.764, 7.233, 18.349], [2.967, 5.567, 21.012], [8.216, 9.067, 21.021], [4.334, 2.068, 22.481], [9.825, 3.827, 18.412], [6.775, 2.066, 22.54], [8.152, 2.671, 13.001], [0.391, 5.573, 18.788], [8.219, 2.066, 21.019], [1.773, 5.579, 17.193], [2.966, 2.068, 21.007], [1.153, 0.324, 16.956], [0.795, 3.783, 16.963], [9.629, 7.314, 20.539], [0.261, 6.951, 16.638], [4.713, 3.78, 18.408], [7.051, 5.595, 17.178], [4.376, 7.315, 20.529], [8.909, 0.777, 16.885], [5.793, 8.661, 18.603], [4.91, 3.624, 13.909], [5.497, 3.602, 11.161], [2.6, 7.433, 17.456], [4.73, 2.093, 15.273], [3.815, 9.568, 14.488], [1.096, 7.17, 12.993], [2.641, 5.828, 15.429], [0.822, 8.496, 13.312], [0.355, 8.928, 18.318], [7.203, 8.109, 10.593]]}, "run_times": ["melt and quench of 2 cells with the learned potential PET-MAD, 64 runs (156 atoms): 2,902 to 4,770 s each on 4 vCPUs (AMD EPYC).", "r²SCAN relaxation, 127 runs (156 atoms): 248 to 3,036 s each on 16 vCPUs (AMD EPYC, Intel Xeon).", "HSE06 single point, 4 runs (156 atoms): 382 to 562 s each on 16 vCPUs (AMD EPYC)."]}